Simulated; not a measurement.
{"formula": "Au3PoO6", "space_group": "C2/m", "property": "relaxed structure and formation energy", "method": {"name": "r²SCAN", "program": "our DFT code", "known_error": "On oxides and halides in our tests, it missed measured formation enthalpies by 0.07 eV per atom and volumes by 1% on average."}, "notes": ["A learned potential took the relaxation's first steps, and DFT finished it. No distortion of lower symmetry was looked for, except any that an order of spins or orbitals brings, so the crystal may be unstable against one.", "The values with spin–orbit coupling rest on a further run, with no atom moved and the spins started along c. All the others leave it out. In our tests on six compounds, our DFT code and VASP differed by 0.01 eV per atom on average in the coupling's effect on the formation energy.", "The hull is built from a list of measured and predicted phases of these elements, in the same method. Most of those were relaxed by a learned potential and then loosely by DFT, which in a few left the potential's cell as it was.", "In our tests the cohesive energies of 22 transition metals missed by 0.4 eV per atom on average, and a compound carries its elements' errors in proportion.", "Without spin–orbit coupling, which lowers free atoms of Tl, Pb, Bi and Po, the cohesive energy is too high.", "The density takes Po's mass number as 209.", "A label such as Au1 counts that element's sites, in the structure's order.", "Nearly all the compounds of Po from which the hull is built are copies of like elements' compounds, so a missing competing phase is likelier than usual.", "Polonium has no stable isotope, so this crystal is radioactive.", "Its gap is called direct or indirect in the zone of the magnetic cell, which is twice as large as the crystal's primitive cell and folds its bands.", "Its two gaps alone don't show whether spin–orbit coupling has inverted the bands.", "Without spin–orbit coupling, the gap in r²SCAN of a compound of Pb, Bi or Po can be far wider than the real one, as it is in PbTe and Bi₂Te₃.", "With spin–orbit coupling a gap in r²SCAN is usually too narrow, unless the bands are inverted, so it needn't be nearer the real one than the gap without.", "r²SCAN can choose the wrong magnetic order, or give one to a crystal that really has none."], "caution": "Some of these results are doubtful; see the notes after them.", "values": {"formation_energy_eV_per_atom": -0.371, "energy_above_hull_meV_per_atom": 52, "cohesive_energy_eV_per_atom": 3.32, "band_gap_eV": 0.21, "gap_is_direct": false, "least_direct_gap_eV": 0.32, "density_g_per_cm3": 10.0, "volume_Å3_per_atom": 14.87, "magnetic_order": "antiferromagnetic", "kind_of_order_is_decided_in_this_method": true, "net_moment_μB_per_formula_unit": 0.0, "formation_energy_with_spin_orbit_eV_per_atom": -0.331, "band_gap_with_spin_orbit_eV": 0.06, "dimensions_of_bonding": 3, "is_polar": false, "nearest_neighbours_Å": {"Au–O": 2.0, "Po–O": 2.23}, "neighbours": {"Au1": "4 O at 2.08 Å [AuO₄ square, angles 77 to 103°]", "Au2": "4 O (2 at 2.00 and 2 at 2.01 Å) [AuO₄ square]", "Po": "6 O (4 at 2.23 and 2 at 2.27 Å) [PoO₆ octahedron, angles 71 to 109°]", "O1": "2 Au at 2.01 Å (118° apart) and 1 Po at 2.27 Å", "O2": "2 Au at 2.00 and 2.08 Å and 1 Po at 2.23 Å"}, "shortest_distances_of_other_pairs_Å": {"Au–Au": 3.45, "Au–Po": 3.45}, "lowest_mixture_of_other_formulas": [{"formula": "Au2O3", "space_group": "Fdd2", "share_of_atoms": 0.667, "formation_energy_eV_per_atom": -0.144, "structure_is_from": "the Materials Project"}, {"formula": "PoO2", "space_group": "Pbca", "share_of_atoms": 0.3, "formation_energy_eV_per_atom": -1.09, "structure_is_by_analogy": true}, {"formula": "Au", "share_of_atoms": 0.033}], "energy_above_that_mixture_meV_per_atom": 52}, "structure": {"cell": {"a": 9.598, "b": 6.894, "c": 4.495, "beta": 89.95}, "sites": [["Au", "2a", 0, 0, 0], ["Au", "4f", 0.25, 0.25, 0.5], ["Po", "2b", 0, 0.5, 0], ["O", "4i", 0.3386, 0, 0.3703], ["O", "8j", 0.1036, 0.2364, 0.1848]], "relaxed_in": "r²SCAN", "before_relaxation": {"source": "a guess, made by putting other elements into another crystal's structure, with its cell estimated from like compounds, by learned potentials and a fit to DFT's volumes", "space_group": "C2/m", "cell": {"a": 10.604, "b": 6.924, "c": 4.013, "beta": 97.69}, "sites": [["Au", "2a", 0, 0, 0], ["Au", "4f", 0.25, 0.25, 0.5], ["Po", "2b", 0, 0.5, 0], ["O", "4i", 0.3534, 0, 0.4516], ["O", "8j", 0.1226, 0.2199, 0.0856]]}}, "notes_on_the_results": {"notes": ["The crystal's relaxation moved far from the starting structure.", "Through its 4 O, Au1 shares edges with 2 Po, and corners with 4 Au (Au–O–Au 131°). Through its 4 O, Au2 shares corners with 4 Au (Au–O–Au 118 to 131°) and 4 Po. Through its 6 O, Po shares edges with 2 Au, and corners with 8 Au.", "The formation energy is relative to fcc Au, simple cubic Po and O₂ molecules.", "The PoO₂ in the mixture lies 73 meV per atom below a measured form, which is in space group Fm-3m (COD 1534201).", "Another structure of this formula, one built by analogy with a form of PbAu₃O₆, in space group C2/m too but with its atoms arranged differently, lies 17 meV per atom above the crystal."]}, "run_times": {"relaxation_and_ground_state": ["The learned potential PET-MAD, first guess at the structure, which DFT may not use (10 atoms): 12 s on 4 vCPUs (AMD EPYC).", "Our DFT code, r²SCAN single point, 13 runs (10 atoms): from 10 s (120 k-points, light settings) to 74 s (120 k-points, spin-polarised, light settings) on 4 vCPUs, summing to 6.6 min.", "Our DFT code, r²SCAN single point, 15 runs: from 10 s (20 atoms, 72 k-points, spin-polarised, light settings) to 1.8 min (20 atoms, 360 k-points, spin-polarised) on 16 vCPUs, summing to 6.6 min.", "Our DFT code, r²SCAN relaxation, 3 runs: from 18 s (10 atoms, 240 k-points, 3 steps) to 3.6 min (10 atoms, 288 k-points, 27 steps) on 16 vCPUs (Intel Xeon), summing to 6.3 min.", "Our DFT code, r²SCAN single point with band energies, 7 runs (20 atoms, spin-polarised): from 27 s (45 k-points, bands at 17 k-points) to 2.9 min (360 k-points, bands at 45 k-points) on 16 vCPUs, summing to 12 min.", "Our DFT code, r²SCAN+SOC single point with band energies, 2 runs (20 atoms, 45 k-points): 5.9 min (bands at 17 k-points) and 40 min (with a search for the band edges over many further k-points) on 16 vCPUs.", "Together these used 19 vCPU-hours."]}}